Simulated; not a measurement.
{"formula": "RhSbBr6", "space_group": "C2", "property": "refractive index and optical absorption", "method": {"name": "r²SCAN+rVV10 by independent particles, moved to HSE06's gap, without excitons, local fields, phonons or spin–orbit coupling", "program": "dft", "known_error": "In our tests on 54 crystals with direct gaps over 1.2 eV, it missed the refractive index measured below the gap by 3% on average, while Abbe numbers were about a quarter too high, and absorption near the edge was often only half the measured."}, "notes": ["Local fields would lower the index and the absorption most for light polarised perpendicular to its layers. In our tests on four layered semiconductors, that index less the one within the layers was 0.2 to 0.6 too high, so a large birefringence may be half the real one, and a small one many times too small or of the wrong sign. If p, d or f levels of Sb form a band edge, spin–orbit coupling mixes them, which can brighten a weak or forbidden transition, though not one that parity forbids.", "The onsets share the error of HSE06's gap. In our tests on 13 compounds of Ru, Rh or Os without moments, to which it gave under 2.3 eV, HSE06's gap was always wider than the measured one, by 0.35 eV on average.", "Coordinates of k are in the reciprocal axes of the conventional cell."], "caution": "The crystal's structure or ground state is in some doubt; see the notes after the results.", "values": {"refractive_index_at_long_wavelengths": 2.4, "electronic_permittivity": 5.76, "refractive_index_at_589_nm": 2.74, "refractive_index_at_589_nm_by_polarisation": {"at 46° from c": 2.65, "along b": 2.76, "at 26° from a": 2.8}, "birefringence_at_long_wavelengths": 0.082, "birefringence_at_589_nm": 0.156, "abbe_number": null, "onset_of_direct_absorption_at_1_per_μm_eV": 2.09, "onset_above_band_gap_eV": 0.25, "onset_of_direct_absorption_at_10_per_μm_eV": 3.06, "direct_absorption_at_589_nm_per_μm": 1.5, "efficiency_of_an_ideal_solar_cell_0.5_μm_thick_by_direct_absorption_percent": 15.6}, "structure": {"cell": {"a": 6.695, "b": 11.628, "c": 6.531, "beta": 109.6}, "sites": [["Rh", "2a", 0, 0, 0], ["Sb", "2a", 0, 0.3328, 0], ["Br", "4c", 0.2252, 1.0026, 0.7632], ["Br", "4c", 0.2312, 0.1476, 0.248], ["Br", "4c", 0.2254, 0.8494, 0.2443]], "relaxed_in": "r²SCAN+rVV10", "starting_structure": "a calculated one from the Open Quantum Materials Database"}, "ground_state": {"method": "r²SCAN+rVV10", "program": "dft", "energy_above_hull_meV_per_atom": 39, "magnetic_order": "none"}, "notes_on_the_results": {"notes": ["Every transition is moved up by 0.81 eV, which makes the least direct gap 2.07 eV, as in HSE06. The band gap in HSE06 is 1.84 eV, and without phonons nothing is absorbed between the two.", "The transition across r²SCAN+rVV10's least direct gap, at the zone-boundary point k = (0.5, 0.5, 0), is weak: its Kane energy 2|p|²/m is 0.03 eV, as a mean over polarisations. The first transition at that point whose mean Kane energy is 1 eV or more lies 2.19 eV higher.", "The polarisations' onsets lie close together: their spread, from where one reaches 1 per μm to where all do, is 0.04 eV.", "Up to 9 eV, the mean ε₂, smoothed by 0.1 eV, has peaks of 1.2 at 2.4 eV, 9.4 at 4.3 eV and 8.9 at 5.3 eV.", "Light of 589 nm lies above the direct gap, so the index there is the real part of a complex one, which we haven't tested and which can change fast with the wavelength. The mean index doesn't rise from 656 nm to 486, where it is 2.59 and 2.52, so it has no Abbe number.", "Sunlight (AM1.5G) offers 18.7 mA/cm² above the band gap of 1.84 eV, of which a film 500 nm thick on a mirror, with no reflection at its front, absorbs 11.1 by direct transitions. With only the radiative loss of a perfect absorber with that gap, a film's efficiency would be 15.6%.", "The remaining notes are on the crystal's structure and ground state.", "In our tests on compounds of Rh, Ir, Pd, Pt or Au with oxygen or a halogen, so narrow a gap in r²SCAN+rVV10 was typically 45 to 65% narrower than HSE06's, which may itself be too wide."]}, "run_times": {"this_property": ["HSE06 single point with band energies (8 atoms, 4×4×4 k-mesh, bands at 2 k-points): 19 s on 16 vCPUs (Intel Xeon).", "r²SCAN+rVV10 single point with independent-particle optics (8 atoms, 80 k-points, 85 bands, k·p interpolation between the k-points): 56 s on 4 vCPUs (Intel Xeon).", "r²SCAN+rVV10 single point with independent-particle optics (8 atoms, 80 k-points, 1 k-point for the optics, 19 empty bands): 47 s on 4 vCPUs (Intel Xeon).", "Together these used 12 vCPU-minutes."]}}